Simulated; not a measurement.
{"formula": "YPtSn2", "space_group": "P4/nmm", "property": "electric field gradients and quadrupole couplings", "method": {"name": "r²SCAN", "program": "dft", "known_error": "These runs use's own PAW data, which differ from the ground state's."}, "notes": ["The gradients are for atoms at rest. Vzz is the tensor's principal value of largest size. A site's number counts its element's sites in the structure's order.", "Spin–orbit coupling is left out, which can move the gradients at and beside Pt and Sn. In our tests it moved some heavy elements' by next to nothing, and Bi's in Bi₂Se₃ by over half.", "We haven't compared a gradient at Pt with measurement, so the known error doesn't cover it.", "The remaining notes are on the crystal's structure and ground state.", "r²SCAN puts grey tin, the reference for Sn, about 0.1 eV per atom too far below white tin, the metal (against the real difference in Mehl et al., arXiv:2010.07168). So a metal's formation energy can be about 0.1 eV too high for each Sn atom, as our fit to measured intermetallics also finds, with a wide scatter. That changes its energy above the hull only where elemental Sn is a competing phase."], "caution": "Some of these results are doubtful; see the notes after them.", "structure": {"origin_choice": 2, "cell": {"a": 4.356, "c": 9.89}, "sites": [["Y", "2c", 0.25, 0.25, 0.2558], ["Pt", "2c", 0.25, 0.25, 0.8251], ["Sn", "2a", 0.75, 0.25, 0], ["Sn", "2c", 0.25, 0.25, 0.5593]], "relaxed_in": "r²SCAN", "starting_structure": "a calculated one from the Alexandria database"}, "values": {"sites": {"Y": {"Vzz_1e21_V_per_m2": 2.81, "asymmetry": 0.0}, "Pt": {"Vzz_1e21_V_per_m2": -2.47, "asymmetry": 0.0, "Vzz_axis": "along c (towards a neighbouring Sn)"}, "Sn1": {"Vzz_1e21_V_per_m2": -16.1, "asymmetry": 0.0}, "Sn2": {"Vzz_1e21_V_per_m2": -30.0, "asymmetry": 0.0}}}, "ground_state": {"method": "r²SCAN", "program": "dft", "energy_above_hull_meV_per_atom": 85, "magnetic_order": "none"}, "notes_on_the_results": {"notes": ["At Pt, a coarser mesh of k-points changes the gradient by 16%.", "By Löwdin's projections in the DFT code, Pt's d orbitals hold 9.08 electrons, and dxy + dx²−y² − (dxz + dyz)/2 − dz² is +0.02, with z along the axis of Vzz. These counts move charge from anions to cations, so they compare only between sites with like neighbours, and to about 0.03 electron. A positive imbalance makes Vzz more positive, but uneven p orbitals, which aren't counted, often outweigh it.", "The gradient at Pt is what is left of large parts that cancel.", "At Y, Sn1 and Sn2, a coarser mesh of k-points may change the gradient by up to a quarter, or by 0.04 × 10²¹ V/m² where it is small.", "The remaining notes are on the crystal's structure and ground state.", "Another structure of this formula, one built by analogy with a form of YPtGe₂, in space group Immm, lies 8 meV per atom below the crystal."]}, "run_times": {"this_property": ["r²SCAN single point with electric field gradients (8 atoms, 2,028 k-points): 84 s on 4 vCPUs (Intel Xeon).", "r²SCAN single point with electric field gradients on a coarser k-mesh as a check (8 atoms, 968 k-points): 65 s on 4 vCPUs (Intel Xeon).", "r²SCAN single point (8 atoms, 486 k-points): 31 s on 4 vCPUs (Intel Xeon).", "Together these used 12 vCPU-minutes."]}}